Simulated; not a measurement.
{"formula": "MgZrIrPt", "space_group": "F-43m", "property": "Bader charges", "method": {"name": "r²SCAN, with Bader's analysis of the density", "program": "our DFT code", "known_error": "In our tests on over 100 crystals, our DFT code's and VASP's mean charges of an element differed by 0.01 e in the median, and by about 0.3 e at most, in perchlorates, where our DFT code's match a calculation with all the electrons."}, "notes": ["A Bader charge is not an oxidation state: in a salt it's usually smaller, and in an alloy it also counts how the atoms share the space.", "Our own script averages the atoms' charges, and gives any maximum of the density on a bond between two like atoms of a non-metal or metalloid to those atoms.", "Electrons between the atoms, as in an electride, count as an atom's unless the density has a maximum there.", "The values leave out spin–orbit coupling."], "values": {"mean_charges_e": {"Mg": 1.62, "Zr": 1.83, "Ir": -1.78, "Pt": -1.66}, "mean_basin_volumes_Å3": {"Mg": 5.2, "Zr": 12.2, "Ir": 25.3, "Pt": 24.5}}, "structure": {"cell": {"a": 6.455}, "sites": [["Mg", "4a", 0, 0, 0], ["Zr", "4b", 0.5, 0.5, 0.5], ["Ir", "4c", 0.25, 0.25, 0.25], ["Pt", "4d", 0.75, 0.75, 0.75]], "relaxed_in": "r²SCAN", "starting_structure": "a calculated one from the Alexandria database"}, "ground_state": {"method": "r²SCAN", "program": "our DFT code", "energy_above_hull_meV_per_atom": 55, "magnetic_order": "none"}, "run_times": {"this_property": ["Our DFT code, r²SCAN single point with Bader charges (4 atoms, 15×15×15 k-mesh): 26 s on 4 vCPUs (Intel Xeon)."]}}